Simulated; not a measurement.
{"material": "amorphous Zn₀.₉Hf₀.₁O₁.₁ on 4H-SiC", "family": "amorphous insulators on GaN and silicon carbide", "design": {"channel": "4H-SiC", "host": "Zn", "guest": "Hf", "share": 0.1, "nitrogen": 0}, "what": "band alignment of amorphous Zn₀.₉Hf₀.₁O₁.₁ on 4H-SiC(0001)", "method": "The line-up is the mean of 10 stacks in r²SCAN, and the insulator's edges are the median of 6 vibrating cells in dielectric-dependent PBE0. All were quenched with the learned potential PET-MAD. The channel's edges are HSE06's, with spin–orbit coupling. The code is our DFT code, but for the channel's lattice and spin–orbit shift and the permittivity, which are VASP's. The interfaces are abrupt, with no interlayer. A stack has a gap if r²SCAN gives it over 0.3 eV at its one k-point. The others are averaged in, and the barriers are unsound if they are the majority. The optical permittivity is from r²SCAN in VASP.", "check_against_measurements": {"summary": "Barriers for holes were compared with 18 photoemission values from three groups, mostly of simple oxides on GaN. A change of insulator within one group's values was 0.63 eV off, against 1.03 eV for predicting no change, but among the metal oxides alone it was hardly better than predicting no change. Barriers for electrons failed the same check (1.6 eV off, no better than no change), and oxynitrides, the interface's own dipole and the other properties are unchecked.", "properties": {"barrier for holes": {"bar": "missed, with an error in a change of 0.63 eV, where 0.5 was allowed and predicting no change gives 1.03", "least_change_taken_as_resolved": "0.65 eV"}}, "failed": {"barrier for electrons": "an error in a change of 1.63 eV, against a bar of 0.50 and 1.60 for predicting no change"}}, "known_limit": "Against 12 measured cases on GaN and SiC, ten of this method's conduction edges were within about 0.8 eV, as often high as low. MgO's was about 3 eV too low, and that of an oxide of Al and Ti 1.5 eV too high. So a change in the barrier for electrons between insulators was no better than predicting none.", "caveats": ["By our own rule, a cell is partly crystallised if its cations' strongest Bragg peak is over half a perfect crystal's. Glassy ones have 0.15 to 0.4 of it, and some lie between.", "The hybrid's gaps of these glasses can miss those of real films by about 2 eV either way. Silica's is 9.9 eV against a measured 8.9 (Afanas'ev and Stesmans, 2000), and MgO's barriers on GaN are 2.3 eV for holes and 0.1 for electrons, against a measured 1.2 and 2.8 (Supardan and colleagues, 2019)."], "percent_of_stacks_with_a_gap": 100.0, "channel_gap_ev": 3.137, "values": {"electron_barrier_ev": -1.536, "hole_barrier_ev": 1.778, "insulator_gap_ev": 3.379, "density_g_cm3": 5.945, "optical_permittivity": 4.163}, "standard_errors_of_sampling": {"electron_barrier_ev": 0.055, "hole_barrier_ev": 0.055, "insulator_gap_ev": 0.072, "density_g_cm3": 0.023, "optical_permittivity": 0.04}, "partly_crystallised_but_counted_with_the_rest": {"stacks": "0 of 10", "cells_of_the_glass": "0 of 6"}, "definitions": "The barrier for holes is the channel's valence edge less the insulator's, and that for electrons is the insulator's conduction edge less the channel's. By our own rule, the glass's valence edge passes over one filled level for every 20 anions, which in oxides usually puts it 0.2 to 0.7 eV under the highest, and with nitrogen can put it further. Its conduction edge passes over up to as many empty levels that are spread over fewer than ten atoms.", "run_times": ["r²SCAN and HSE06 on the channel's crystal in our DFT code (8 atoms): 8 s on 16 vCPUs (Intel Xeon).", "melt, quench and vibrations of the glass with PET-MAD, 6 runs (134 atoms): 1,139 to 3,505 s each on 4 vCPUs (AMD EPYC, Intel Xeon).", "r²SCAN relaxation of the glass in our DFT code, 6 runs (134 atoms): 157 to 312 s each on 16 vCPUs (AMD EPYC, Intel Xeon).", "levels of the glass in our DFT code, once with HSE06 and twice with dielectric-dependent PBE0, 6 runs (134 atoms): 590 to 1,061 s each on 16 vCPUs (AMD EPYC, Intel Xeon).", "melt and quench of the insulator on the channel with PET-MAD, 10 runs (306 atoms): 820 to 2,465 s each on 16 vCPUs (AMD EPYC, Intel Xeon).", "r²SCAN relaxation of the stack in our DFT code, 10 runs (402 atoms): 261 to 783 s each on 16 vCPUs (AMD EPYC, Intel Xeon)."]}